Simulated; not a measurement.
{"formula": "La5In2Bi", "space_group": "I4/mcm", "property": "a calculation that gave no result", "of": {"calculation": "magnetocrystalline anisotropy", "settings": {"functional": "r2SCAN", "self-consistent": false}}, "method": {"name": "magnetocrystalline anisotropy, for the crystal as relaxed in r²SCAN", "program": "dft"}, "notes": ["The remaining notes are on the crystal's structure and ground state.", "r²SCAN can give a metal moments that are too large, or that the real one lacks, and can choose the wrong order."], "caution": "The crystal's structure or ground state is in some doubt; see the notes after the results.", "structure": {"cell": {"a": 8.841, "c": 13.768}, "sites": [["La", "4c", 0, 0, 0], ["La", "16l", 0.1652, 0.6652, 0.1512], ["In", "8h", 0.3706, 0.8706, 0], ["Bi", "4a", 0, 0, 0.25]], "relaxed_in": "r²SCAN", "starting_structure": "a calculated one from the Alexandria database"}, "ground_state": {"method": "r²SCAN", "program": "dft", "energy_above_hull_meV_per_atom": 22, "magnetic_order": "ferromagnetic", "kind_of_order_is_decided_in_this_method": false}, "notes_on_the_results": {"notes": ["The anisotropy is not settled, since the spins' response to spin–orbit coupling could not be solved.", "The remaining notes are on the crystal's structure and ground state.", "The magnetic order is undecided, since the lowest states are too close to rank with confidence."]}, "run_times": {"this_calculation": ["r²SCAN single point with force-theorem magnetic anisotropy, stopped by an error, 2 runs (16 atoms, 75 k-points, spin-polarised): 1.9 to 5.3 min each on 16 vCPUs."]}}